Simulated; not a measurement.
{"formula": "TmPd2Si2", "space_group": "I4/mmm", "property": "surface energy and work function", "of": {"face": "(0 0 1)", "termination": "half a plane of Tm, with Si at 1.15 Å beneath it as cut"}, "method": {"name": "r²SCAN on a slab", "program": "our DFT code", "known_error": "In our r²SCAN tests, work functions were 0.2 eV too low on average and up to 0.7 (37 faces of 16 crystals), and five elements' mean surface energies within 21% of measurement; compounds' are untested."}, "notes": ["The surface stress is rough: in our test on one face of a metal, it went from 0.8 to 1.9 N/m with the mesh and the thickness.", "The cut leaves half of one plane on each side, and a face that ends in a whole plane can have very different values.", "The cut breaks 23.8 Tm–Pd (3.21 Å), 23.8 Tm–Si (3.12 Å) and 6.0 Si–Si (2.29 Å) bonds per nm², for the two new faces together.", "The slab is bare and stoichiometric. A learned potential (PET-OMat) chose its cut and starting positions, from which r²SCAN relaxed it. A reconstruction may have been missed, and no other thickness was tried.", "The remaining notes are on the crystal's structure and ground state.", "Tm is calculated as trivalent, with its 4f electrons held in the core, so their moment and levels are left out. Its PAW file is pslibrary's, regenerated with an added f projector that was set by agreement with VASP."], "structure": {"cell": {"a": 4.098, "c": 9.902}, "sites": [["Tm", "2a", 0, 0, 0], ["Pd", "4d", 0, 0.5, 0.25], ["Si", "4e", 0, 0, 0.3842]], "relaxed_in": "r²SCAN", "starting_structure": "a calculated one from the Materials Project", "slab": {"atoms": 30, "thickness_A": 14.9, "surface_cell": {"a": 4.1, "b": 8.2, "gamma": 90.0}}}, "values": {"surface_energy_J_per_m2": 1.9, "work_function_eV": 3.15, "tensile_surface_stress_averaged_over_directions_N_per_m": 0.8, "outer_atoms_move_out_from_slab_middle_A": {"Tm": -0.38}}, "ground_state": {"method": "r²SCAN", "program": "our DFT code", "energy_above_hull_meV_per_atom": 0, "magnetic_order_without_4f_moments": "none"}, "notes_on_the_results": {"notes": ["Another cut of this face gives 1.81 J/m², as the mean of its two sides.", "Another cut of this face gives 1.66 J/m², as the mean of its two sides."]}, "run_times": {"this_property": ["The learned potential PET-OMat, first guess at the structure, which DFT may not use (5 atoms): 11 s on 4 vCPUs (AMD EPYC).", "The learned potential PET-OMat, screening and relaxations of candidate slabs, 4 runs (at most 112 atoms): from 28 s (1 face) to 2.1 min (12 faces) on 16 vCPUs (AMD EPYC), summing to 4.0 min.", "Our DFT code, r²SCAN relaxation in a fixed cell, 6 runs (cell with vacuum): from 14 s (15 atoms, 81 k-points, 5 steps) to 89 s (40 atoms, 36 k-points, 5 steps) on 16 vCPUs (AMD EPYC), summing to 5.2 min.", "Our DFT code, r²SCAN single point, 8 runs: from 20 s (10 atoms, 1,372 k-points) to 2.2 min (40 atoms, 84 k-points, cell with vacuum) on 16 vCPUs (AMD EPYC), summing to 7.9 min.", "Our DFT code, r²SCAN single point, 4 runs: from 18 s (5 atoms, 14×14×14 k-mesh) to 71 s (5 atoms, 2,548 k-points) on 4 vCPUs (AMD EPYC), summing to 3.2 min.", "Together these used 4.8 vCPU-hours.", "These runs were for 6 cuts of its faces together."]}}